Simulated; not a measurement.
{"formula": "TaO(PO4)", "space_group": "Pnma", "property": "refractive index and optical absorption", "method": {"name": "r²SCAN by independent particles, moved to HSE06's gap, without excitons, local fields, phonons or spin–orbit coupling", "program": "dft", "known_error": "In our tests on 54 crystals with direct gaps over 1.2 eV, it missed the refractive index measured below the gap by 3% on average, while Abbe numbers were about a quarter too high, and absorption near the edge was often only half the measured."}, "notes": ["The onsets share the error of HSE06's gap. In our tests on 35 oxides of early transition metals to which it gave over 4 eV, HSE06's gap was always wider than the measured one, mostly an edge of absorption, by 1.0 eV on average.", "The remaining notes are on the crystal's structure and ground state.", "In a wide-gap oxide of Ti, V, Nb, Ta, Mo or W, the gap in r²SCAN is typically 0 to 15% below the measured edge of absorption, by our tests."], "values": {"refractive_index_at_long_wavelengths": 1.79, "electronic_permittivity": 3.2, "refractive_index_at_589_nm": 1.83, "refractive_index_at_589_nm_by_polarisation": {"along a": 1.8, "along b": 1.86, "along c": 1.82}, "birefringence_at_long_wavelengths": 0.051, "birefringence_at_589_nm": 0.059, "abbe_number": 29, "onset_of_direct_absorption_at_1_per_μm_eV": 4.65, "onset_above_band_gap_eV": 0.04, "onset_of_direct_absorption_at_10_per_μm_eV": 5.47, "direct_absorption_at_589_nm_per_μm": 0, "efficiency_of_an_ideal_solar_cell_0.5_μm_thick_by_direct_absorption_percent": 0.0}, "structure": {"cell": {"a": 11.329, "b": 5.366, "c": 6.721}, "sites": [["Ta", "4c", 0.0625, 0.25, 0.1684], ["P", "4c", 0.346, 0.25, 0.9724], ["O", "4a", 0, 0, 0], ["O", "4c", 0.215, 0.25, 0.0295], ["O", "4c", 0.4186, 0.25, 0.1647], ["O", "8d", 0.1278, 0.5155, 0.3533]], "relaxed_in": "r²SCAN", "starting_structure": "a calculated one from the Materials Project"}, "ground_state": {"method": "r²SCAN", "program": "dft", "energy_above_hull_meV_per_atom": 0, "magnetic_order": "none"}, "notes_on_the_results": {"notes": ["Every transition is moved up by 1.04 eV, which makes the least direct gap 4.60 eV, as in HSE06. That is also its band gap.", "The transition across r²SCAN's least direct gap, at Γ, is forbidden or nearly so: its Kane energy 2|p|²/m is under 0.01 eV. The first transition at that point whose mean Kane energy is 1 eV or more lies 0.78 eV higher.", "Some polarisation reaches 1 per μm at 4.63 eV, and at 5.23 eV all of them do, a spread of 0.60 eV. By axis, it is first reached at 5.21 eV along a, 4.63 eV along b and 5.23 eV along c.", "Up to 12 eV, the mean ε₂, smoothed, has peaks of 0.28 at 4.7 eV, 5.1 at 6.1 eV, 4.0 at 7.4 eV and 0.96 at 9.1 eV.", "The remaining notes are on the crystal's structure and ground state.", "The crystal's relaxation began in space group P2_1/m with 28 atoms in the primitive cell, and ended within 0.03 Å of the higher symmetry of space group Pnma."]}, "run_times": {"this_property": ["HSE06 single point with band energies (28 atoms, 18 k-points, bands at 3 k-points): 22 s on 16 vCPUs (AMD EPYC).", "r²SCAN single point with independent-particle optics, 2 runs (28 atoms, 48 k-points): 13 s (1 k-point for the optics, 70 empty bands) and 4.1 min (107 empty bands) on 16 vCPUs (AMD EPYC).", "Together these used 75 vCPU-minutes."]}}